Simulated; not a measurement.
{"formula": "VB2", "space_group": "P6/mmm", "property": "relaxed structure and ground state", "method": {"name": "B3LYP", "program": "dft", "in_general": "The crystal is relaxed with density functional theory in a plane-wave PAW code, using B3LYP, a hybrid functional that was fitted to molecules, with a fifth of exact exchange, with spin. DFT starts from a learned potential's guess (PET-MAD or PET-OMat) where that lies near the starting structure, and from the starting structure too where the guess goes far. A few collinear magnetic orders are tried wherever a moment survives, and the relaxation keeps the starting symmetry unless such an order lowers it. All this is at 0 K, for perfectly ordered crystals, without zero-point energy, spin–orbit coupling, a Hubbard U or long-range dispersion forces. Here r²SCAN relaxes each crystal first and searches its magnetic orders. B3LYP then relaxes it again on a coarser k-mesh, and its energy is corrected to the usual mesh by the change that r²SCAN shows between the two. In HSE06, where we tested it, that leaves an error of about 2 meV per atom in an insulator, and up to 20 in a metal. Where both functionals give a crystal no moments and a gap of over 0.15 eV, and r²SCAN shows that the coarser mesh displaces its structure, that is corrected in the same way."}, "notes": ["B3LYP began from r²SCAN's result, and ran on a coarser k-mesh. Its energy is corrected to the usual mesh by the change that r²SCAN shows between the two, which in a metal leaves it uncertain by 5 to 20 meV per atom."], "structure": {"cell": {"a": 2.985, "c": 3.036}, "sites": [["V", "1a", 0, 0, 0], ["B", "2d", "1/3", "2/3", 0.5]], "relaxed_in": "B3LYP", "starting_structure": "a measured one from the Crystallography Open Database", "before_relaxation": {"space_group": "P6/mmm", "cell": {"a": 2.998, "c": 3.056}, "sites": [["V", "1a", 0, 0, 0], ["B", "2d", "1/3", "2/3", 0.5]]}}, "values": {"volume_Å3_per_atom": 7.81, "density_g_per_cm3": 5.14, "band_gap_eV": 0.0, "magnetic_order": "none"}, "measured": ["Measured at 295 K: a = 2.998 Å and c = 3.056 Å (Terlan et al., Acta Crystallographica B, 2015; COD 2107290). The relaxed volume is 1.5% smaller."], "notes_on_the_results": {"notes": ["Relaxed VB₂: space group P6/mmm, 3 atoms in the primitive cell, 7.81 Å³ per atom, 5.14 g/cm³", "Neighbours: V has 12 B at 2.30 Å and 8 V (6 at 2.99 and 2 at 3.04 Å). B has 3 B at 1.72 Å and 6 V at 2.30 Å.", "Formation energy: −0.682 eV per atom, from bcc V (space group Im-3m) and α-rhombohedral B (space group R-3m).", "Magnetism: no moments. No lower state with moments came from a search in r²SCAN, or from a start with high spins in B3LYP.", "r²SCAN had relaxed the crystal to 7.75 Å³ per atom.", "Band gap (B3LYP): none, so it is a metal."]}, "run_times": {"this_calculation": ["r²SCAN single point, 10 runs: from 1 s (3 atoms, 12×12×12 k-mesh, light settings) to 11 s (6 atoms, 864 k-points, spin-polarised, light settings) on 4 vCPUs, summing to 56 s.", "r²SCAN relaxation, 2 runs (3 atoms, 5 steps): 6 s (1,764 k-points) and 17 s (22×22×22 k-mesh) on 4 vCPUs (Intel Xeon).", "B3LYP single point, 3 runs (3 atoms, 1,210 k-points): from 20 s to 90 s (spin-polarised) on 16 vCPUs, summing to 2.7 min.", "B3LYP relaxation (3 atoms, 1,210 k-points, 5 steps): 95 s on 16 vCPUs (AMD EPYC).", "Together these used 74 vCPU-minutes."]}}